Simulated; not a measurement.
{"series": "Capture at the levels of Al_Si–v_C in 4H-SiC", "what_changes": "the charge", "about": "These values are gathered from the members' own records, and the series may have further members that aren't given here. A pair of members is compared in the methods that have both. The methods disagree on it if two put it in opposite orders, each by more than any stated margin, and it's otherwise too close to tell if one is within that margin. Signs are counted likewise. A percentage is null where the mean size is within the margin. Agreement between methods doesn't show that they're right.", "quantities": [{"quantity": "the level above the valence band, in eV", "methods_and_checks": ["DFT, in supercells of 120 to 224 sites, with the screened hybrid HSE06, r²SCAN with 1/ε∞ of exact exchange (DD-r²SCAN), the middle-range hybrid HISS and plain r²SCAN. Each has its own band edges and its own curves, along the line between the two charges' minima. A small v is a vacancy. HSE06's levels passed their lab check, missing 55 measured ones, mostly in Si, Ge and GaN, by 0.13 eV on average (10% of the gap), while HISS's and r²SCAN's failed it. HSE06's differences within a host missed by 0.14 eV, nearly their own mean size, its only three in oxides were about 0.4 eV too shallow, and no gate oxide or silicon nitride was checked."], "members": [{"member": "(+1/0)", "note": "It lies on the hexagonal site of C and the quasi-cubic site of Si. Its own record has further notes.", "HSE06": 1.95, "DD-r²SCAN": 2.04, "HISS": 2.29, "r²SCAN": 1.52}, {"member": "(0/-1)", "note": "It lies on the hexagonal site of C and the quasi-cubic site of Si. Its own record has further notes.", "HSE06": 2.42, "DD-r²SCAN": 2.66, "HISS": 2.84, "r²SCAN": 2.09}, {"member": "(-1/-2)", "note": "It lies on the hexagonal site of Si and the quasi-cubic site of C. Its own record has further notes.", "HSE06": 3.04, "DD-r²SCAN": 3.11, "HISS": 3.41, "r²SCAN": 2.56}], "agreement": {"margin": 0.03, "all methods": {"on_each_member's_sign": {"agree": 3, "disagree": 0}, "on_each_pair's_order": {"agree": 3, "disagree": 0}}, "DD-r²SCAN against HSE06": {"on_each_member's_sign": {"agree": 3, "disagree": 0}, "on_each_pair's_order": {"agree": 3, "disagree": 0}, "mean_difference": 0.133, "mean_absolute_difference_as_percent_of_the_mean_size": 5.4, "mean_absolute_difference_in_changes_between_members_as_percent_of_their_mean_size": 15.6}, "HISS against HSE06": {"on_each_member's_sign": {"agree": 3, "disagree": 0}, "on_each_pair's_order": {"agree": 3, "disagree": 0}, "mean_difference": 0.377, "mean_absolute_difference_as_percent_of_the_mean_size": 15.2, "mean_absolute_difference_in_changes_between_members_as_percent_of_their_mean_size": 7.3}, "r²SCAN against HSE06": {"on_each_member's_sign": {"agree": 3, "disagree": 0}, "on_each_pair's_order": {"agree": 3, "disagree": 0}, "mean_difference": -0.413, "mean_absolute_difference_as_percent_of_the_mean_size": 16.7, "mean_absolute_difference_in_changes_between_members_as_percent_of_their_mean_size": 13.8}}}, {"quantity": "the mean of the two charges' relaxation energies, in eV", "methods_and_checks": ["DFT, in supercells of 120 to 224 sites, with the screened hybrid HSE06, r²SCAN with 1/ε∞ of exact exchange (DD-r²SCAN), the middle-range hybrid HISS and plain r²SCAN. Each has its own band edges and its own curves, along the line between the two charges' minima. A small v is a vacancy. These missed their lab check: 20 in HSE06, mostly in GaN, were too large by 0.17 eV on average (53% of their mean), as an offset and not a factor, though changes within a host were good to 28%."], "members": [{"member": "(+1/0)", "note": "It lies on the hexagonal site of C and the quasi-cubic site of Si. Its own record has further notes.", "HSE06": 0.45, "DD-r²SCAN": 0.47, "HISS": 0.5, "r²SCAN": 0.43}, {"member": "(0/-1)", "note": "It lies on the hexagonal site of C and the quasi-cubic site of Si. Its own record has further notes.", "HSE06": 0.53, "DD-r²SCAN": 0.55, "HISS": 0.6, "r²SCAN": 0.5}, {"member": "(-1/-2)", "note": "It lies on the hexagonal site of Si and the quasi-cubic site of C. Its own record has further notes.", "HSE06": 0.55, "DD-r²SCAN": 0.57, "HISS": 0.63, "r²SCAN": 0.51}], "agreement": {"margin": 0.03, "all methods": {"on_each_member's_sign": {"agree": 3, "disagree": 0}, "on_each_pair's_order": {"disagree": 0}}, "DD-r²SCAN against HSE06": {"on_each_member's_sign": {"agree": 3, "disagree": 0}, "on_each_pair's_order": {"disagree": 0}, "mean_difference": 0.02, "mean_absolute_difference_as_percent_of_the_mean_size": 3.9, "mean_absolute_difference_in_changes_between_members_as_percent_of_their_mean_size": 0.0}, "HISS against HSE06": {"on_each_member's_sign": {"agree": 3, "disagree": 0}, "on_each_pair's_order": {"disagree": 0}, "mean_difference": 0.0667, "mean_absolute_difference_as_percent_of_the_mean_size": 13.1, "mean_absolute_difference_in_changes_between_members_as_percent_of_their_mean_size": 30.0}, "r²SCAN against HSE06": {"on_each_member's_sign": {"agree": 3, "disagree": 0}, "on_each_pair's_order": {"disagree": 0}, "mean_difference": -0.03, "mean_absolute_difference_as_percent_of_the_mean_size": 5.9, "mean_absolute_difference_in_changes_between_members_as_percent_of_their_mean_size": 20.0}}}, {"quantity": "the classical barrier to capturing an electron, in eV, where the level is in the gap and the curves give one under 2.5", "methods_and_checks": ["DFT, in supercells of 120 to 224 sites, with the screened hybrid HSE06, r²SCAN with 1/ε∞ of exact exchange (DD-r²SCAN), the middle-range hybrid HISS and plain r²SCAN. Each has its own band edges and its own curves, along the line between the two charges' minima. A small v is a vacancy. These missed their lab check: half of 16 in HSE06 were 0.12 to 2.3 eV where the measured activation energy is under 0.09, so a high one doesn't show that the real capture is slow."], "members": [{"member": "(+1/0)", "note": "It lies on the hexagonal site of C and the quasi-cubic site of Si. Its own record has further notes. HSE06's, DD-r²SCAN's, HISS's and r²SCAN's rest on an extended curve."}, {"member": "(0/-1)", "note": "It lies on the hexagonal site of C and the quasi-cubic site of Si. Its own record has further notes.", "HSE06": 0.05, "HISS": 0.08, "r²SCAN": 0.01}, {"member": "(-1/-2)", "note": "It lies on the hexagonal site of Si and the quasi-cubic site of C. Its own record has further notes.", "HSE06": 0.09, "DD-r²SCAN": 0.02, "HISS": 0.05}]}, {"quantity": "the classical barrier to capturing a hole, in eV, where the level is in the gap and the curves give one under 2.5", "methods_and_checks": ["DFT, in supercells of 120 to 224 sites, with the screened hybrid HSE06, r²SCAN with 1/ε∞ of exact exchange (DD-r²SCAN), the middle-range hybrid HISS and plain r²SCAN. Each has its own band edges and its own curves, along the line between the two charges' minima. A small v is a vacancy. These missed their lab check: half of 16 in HSE06 were 0.12 to 2.3 eV where the measured activation energy is under 0.09, so a high one doesn't show that the real capture is slow."], "members": [{"member": "(+1/0)", "note": "It lies on the hexagonal site of C and the quasi-cubic site of Si. Its own record has further notes."}, {"member": "(0/-1)", "note": "It lies on the hexagonal site of C and the quasi-cubic site of Si. Its own record has further notes. HISS's and r²SCAN's rest on an extended curve."}, {"member": "(-1/-2)", "note": "It lies on the hexagonal site of Si and the quasi-cubic site of C. Its own record has further notes. HSE06's is not found, as too few points count."}]}]}